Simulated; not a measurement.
{"formula": "Bi2O3", "space_group": "P2_1/c", "property": "electric field gradients and quadrupole couplings", "method": {"name": "r²SCAN", "program": "dft", "known_error": "In our tests on 74 crystals, 83 quadrupole couplings of various elements lay typically 10% from the measured ones, and within 25% four times in five, though small ones can be far off."}, "notes": ["The gradients are for atoms at rest. Vzz is the tensor's principal value of largest size. A coupling is the size of eQVzz/h, for the isotope's tabulated quadrupole moment Q (Stone, IAEA, INDC(NDS)-0833, 2021, and for Bi arXiv:2503.19488). A site's number counts its element's sites in the structure's order. The gradients are calculated with harder PAW data than usual, which can change the gradients at elements other than Bi by about a tenth.", "Spin–orbit coupling is left out, which can move the gradients at and beside Bi. In our tests it moved some heavy elements' by next to nothing, and Bi's in Bi₂Se₃ by over half.", "The remaining notes are on the crystal's structure and ground state.", "With spin–orbit coupling a gap in r²SCAN is usually too narrow, so it needn't be nearer the real one than the gap without."], "caution": "Some of these results are doubtful; see the notes after them.", "values": {"sites": {"Bi1": {"Vzz_1e21_V_per_m2": -48.0, "asymmetry": 0.16, "Vzz_axis": "at 22° to its shortest bond (to O)", "isotope": "209Bi", "quadrupole_coupling_size_MHz": 490, "highest_NQR_line_MHz": 81.5}, "Bi2": {"Vzz_1e21_V_per_m2": -57.3, "asymmetry": 0.1, "Vzz_axis": "at 36° to its shortest bond (to O)", "isotope": "209Bi", "quadrupole_coupling_size_MHz": 585, "highest_NQR_line_MHz": 97.4}, "Bi3": {"Vzz_1e21_V_per_m2": -60.5, "asymmetry": 0.57, "Vzz_axis": "at 34° to its shortest bond (to O)", "isotope": "209Bi", "quadrupole_coupling_size_MHz": 618, "highest_NQR_line_MHz": 100}, "Bi4": {"Vzz_1e21_V_per_m2": -54.0, "asymmetry": 0.3, "Vzz_axis": "at 48° to its shortest bond (to O)", "isotope": "209Bi", "quadrupole_coupling_size_MHz": 551, "highest_NQR_line_MHz": 91.2}, "O1": {"Vzz_1e21_V_per_m2": 6.2, "asymmetry": 0.79, "isotope": "17O", "quadrupole_coupling_size_MHz": 3.84, "highest_NQR_line_MHz": 1.05}, "O2": {"Vzz_1e21_V_per_m2": -5.28, "asymmetry": 0.56, "isotope": "17O", "quadrupole_coupling_size_MHz": 3.27, "highest_NQR_line_MHz": 0.931}, "O3": {"Vzz_1e21_V_per_m2": 6.09, "asymmetry": 0.63, "isotope": "17O", "quadrupole_coupling_size_MHz": 3.77, "highest_NQR_line_MHz": 1.06}, "O4": {"Vzz_1e21_V_per_m2": 3.35, "asymmetry": 0.93, "isotope": "17O", "quadrupole_coupling_size_MHz": 2.07, "highest_NQR_line_MHz": 0.555}, "O5": {"Vzz_1e21_V_per_m2": -6.59, "asymmetry": 0.57, "isotope": "17O", "quadrupole_coupling_size_MHz": 4.08, "highest_NQR_line_MHz": 1.16}, "O6": {"Vzz_1e21_V_per_m2": -7.79, "asymmetry": 0.95, "isotope": "17O", "quadrupole_coupling_size_MHz": 4.82, "highest_NQR_line_MHz": 1.29}}}, "structure": {"cell": {"a": 9.309, "b": 7.342, "c": 10.114, "beta": 102.54}, "sites": [["Bi", "4e", 0.073, 0.1275, 0.1643], ["Bi", "4e", 0.2103, 0.5943, 0.0732], ["Bi", "4e", 0.2909, 0.1152, 0.9335], ["Bi", "4e", 0.4149, 0.5958, 0.8189], ["O", "4e", 0.0712, 0.1324, 0.825], ["O", "4e", 0.2163, 0.5614, 0.5748], ["O", "4e", 0.2217, 0.0466, 0.3434], ["O", "4e", 0.2683, 0.1966, 0.6136], ["O", "4e", 0.3068, 0.6419, 0.2838], ["O", "4e", 0.4187, 0.6481, 0.0304]], "relaxed_in": "r²SCAN", "starting_structure": "a calculated one from the Materials Project"}, "ground_state": {"method": "r²SCAN", "program": "dft", "energy_above_hull_meV_per_atom": 10, "magnetic_order": "none"}, "notes_on_the_results": {"notes": ["By Löwdin's projections, Bi2's p orbital along the axis of Vzz holds 0.74 electrons, and the two across it 0.53 each on average; Bi3's p orbital along the axis of Vzz holds 0.71 electrons, and the two across it 0.53 each on average; Bi4's p orbital along the axis of Vzz holds 0.69 electrons, and the two across it 0.53 each on average. These counts move charge from anions to cations, so they compare only between sites with like neighbours, and to about 0.03 electron. In our tests such counts followed large changes of a gradient, but not always those of about 10%.", "Where the asymmetry is near 1, Vzz's sign and axis say little.", "The remaining notes are on the crystal's structure and ground state.", "The crystal lies 10 meV per atom above another structure of this formula, a measured one (COD 1526458) in space group P2_1/c too but with its atoms arranged differently.", "The ground state's band edges weren't searched for again with spin–orbit coupling, so its gap with that may be too wide.", "Without spin–orbit coupling, a wide gap in r²SCAN of an oxide of Bi is typically within about 10% of the measured edge of absorption."]}, "run_times": {"this_property": ["r²SCAN single point with electric field gradients (40 atoms, 60 k-points, 800 eV cutoff): 58 s on 16 vCPUs (AMD EPYC).", "r²SCAN single point (40 atoms, 60 k-points): 31 s on 16 vCPUs (AMD EPYC).", "Together these used 24 vCPU-minutes."]}}